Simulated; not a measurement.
{"formula": "YNiTe2", "space_group": "P2/m", "property": "orbital make-up of the electronic states", "method": {"name": "r²SCAN+rVV10, with Löwdin's projections of the states", "program": "our DFT code", "known_error": "In our tests on 61 crystals, our DFT code and VASP agreed within 0.05 eV on a centre and 1 point on a share nine times in ten, but another choice of orbitals often changes a share by 10 to 60% of itself, and typically moves a centre by 0.1 eV, or by 0.3 for an early metal's d and 0.7 for a metal's p."}, "notes": ["Our DFT code projects the states on free atoms' orbitals, made orthogonal by Löwdin's method, and our own script averages over energy, so counts and shares are approximate.", "A shell's centre is the mean energy of the middle 80% of its filled states, over all its element's atoms, and its marks are the means around their 10% and 90% points. Its count includes its share of the bonds, so a formally empty shell has one too.", "Energies are from the Fermi level, and states are counted down to −12 eV, or −17 for Y 4d, Te 5s and Te 5p. A shell may have gaps between its marks, so its centre is a mean and needn't be a level. Weight in a distant band can pull a mark far out, and the centre too.", "Densities of states are of both spins, and are converged to about 5%, except beside narrow peaks and in dips. Those at the Fermi level are averaged over about 0.1 eV, so beside a steep edge they take in its tail.", "The rest of the states lies in shells that aren't named, such as most elements' outer s, or in no orbital, as between the atoms. Most metals' empty p shells aren't projected on, so their neighbours' counts and shares take in part of that weight.", "The d shell of Y is wide enough to take in part of the neighbours' states, so its weight in the filled states and at the Fermi level can be too high.", "These states are calculated without spin–orbit coupling, which would split Te 5p."], "caution": "The crystal's structure or ground state is in some doubt; see the notes after the results.", "values": {"filled_shells": {"Y 4d": {"electrons_per_atom": 2.1, "centre_eV": null, "lower_mark_eV": null, "upper_mark_eV": -0.5}, "Ni 3d": {"electrons_per_atom": 8.9, "centre_eV": -1.59, "lower_mark_eV": -3.3, "upper_mark_eV": -0.5}, "Te 5s": {"electrons_per_atom": 1.7, "centre_eV": -11.55, "lower_mark_eV": -12.2, "upper_mark_eV": -9.4}, "Te 5p": {"electrons_per_atom": 4.5, "centre_eV": -3.24, "lower_mark_eV": -5.0, "upper_mark_eV": -1.0}}, "states_at_the_fermi_level_per_eV_per_atom": 0.42, "mean_states_per_eV_per_atom_in_ranges_from_the_fermi_level": {"−1.5 to 0 eV": 1.17, "−0.3 to 0 eV": 0.59, "0 to 0.3 eV": 0.5, "0 to 1.5 eV": 0.25}, "shares_at_the_fermi_level_percent": {"Ni 3d": 50, "Te 5p": 32, "Y 4d": 13, "Te 5s": 2, "the rest": 4}, "states_at_the_fermi_level_per_eV_per_atom_of_its_element": {"Y 4d": 0.22, "Ni 3d": 0.83, "Te 5s": 0.014, "Te 5p": 0.27}}, "structure": {"cell": {"a": 6.559, "b": 4.284, "c": 7.355, "beta": 89.8}, "sites": [["Y", "1a", 0, 0, 0], ["Y", "1f", 0, 0.5, 0.5], ["Ni", "2m", 0.3246, 0, 0.6686], ["Te", "2m", 0.2818, 0, 0.3299], ["Te", "2n", 0.2762, 0.5, 0.8374]], "relaxed_in": "r²SCAN+rVV10", "starting_structure": "a calculated one from the Alexandria database"}, "ground_state": {"method": "r²SCAN+rVV10", "program": "our DFT code", "energy_above_hull_meV_per_atom": 133, "magnetic_order": "antiferromagnetic", "kind_of_order_is_decided_in_this_method": false}, "notes_on_the_results": {"notes": ["Part of Y 4d lies far down, among the s bands, which pull its lower mark down to −8.9 eV, and can pull its centre too, which comes out at −2.79 eV, so neither is given as a value.", "Within 1.5 eV of the Fermi level the density of states, per eV and atom and averaged over about 0.1 eV, is highest (1.83) at −1.20 eV. It stays above half of that from −1.83 to −0.33 eV, which reaches beyond those 1.5 eV. Within 1.5 eV of the Fermi level it is lowest (0.016) at +0.80 eV.", "The remaining notes are on the crystal's structure and ground state.", "The magnetic order is undecided, since the lowest states are too close to rank with confidence. DFT often gives a metal weak moments that the real one lacks, so this one's may not be real."]}, "run_times": {"this_property": ["Our DFT code, r²SCAN+rVV10 single point with density of states (16 atoms, 150 k-points, 810-point k-mesh for the density of states, spin-polarised): 88 s on 16 vCPUs (AMD EPYC)."]}}